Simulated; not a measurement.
{"formula": "CaAuSb", "space_group": "P6_3/mmc", "property": "plasma frequency and Fermi velocity", "method": {"name": "r²SCAN", "program": "The DFT code and BoltzTraP2 26.3.1", "known_error": "In our tests on 28 metals, its plasma frequencies missed the measured ones by 13% in the median and were mostly too high, most of all in the magnets Fe and FeSn, at 1.7 and 2.6 times the measured."}, "notes": ["The remaining notes are on the crystal's structure and ground state.", "A real form can lie above another if it is made at high pressure or temperature. DFT can also misrank two forms, as r²SCAN puts rutile above anatase, and hcp Co above bcc."], "caution": "Some of these results are doubtful; see the notes after them.", "structure": {"cell": {"a": 4.651, "c": 8.211}, "sites": [["Ca", "2a", 0, 0, 0], ["Au", "2c", "1/3", "2/3", 0.25], ["Sb", "2d", "1/3", "2/3", 0.75]], "relaxed_in": "r²SCAN", "starting_structure": "a measured one from the Crystallography Open Database"}, "values": {"plasma_frequency_eV": null, "rms_fermi_velocity_1e5_m_per_s": null, "resistivity_times_mean_free_path_1e-16_ohm_m2": null}, "ground_state": {"method": "r²SCAN", "program": "dft", "energy_above_hull_meV_per_atom": 6, "magnetic_order": "none"}, "notes_on_the_results": {"notes": ["BoltzTraP2 interpolated the bands from 1764 irreducible k-points. The sums over the Fermi surface are at 300 K, without spin–orbit coupling. The plasma frequency is Drude's, unscreened. All electrons are taken to have one mean free path λ, which isn't calculated. Correlations that make electrons heavier are left out. The figures below failed a check, so they are only a guide, and aren't given as values.", "The plasma frequency is 1.42 eV in the ab plane and 0.47 along c, with a root mean square of 1.19. The root-mean-square velocity is 6.69 × 10⁵ m/s.", "The resistivity times λ is 193 × 10⁻¹⁶ Ω m² in the ab plane and 1200 along c, with a harmonic mean of 267. A product of over 999 isn't given as a value, since it is only rough, and the k-mesh's noise can make it far too low.", "These figures fail our check of the slopes at some points, where the interpolated ones are about 18% too shallow.", "The remaining notes are on the crystal's structure and ground state.", "Its volume ends 7% larger than in the measured structure from which it began, which is beyond the usual error.", "The crystal lies 6 meV per atom above another structure of this formula, one from OQMD in space group P6_3mc."]}, "run_times": {"this_property": ["r²SCAN single point with band energies, 2 runs (6 atoms, 405 k-points): 6 s (bands at 56 k-points) and 28 s (bands at 120 k-points) on 4 vCPUs (AMD EPYC).", "r²SCAN single point with band energies, 7 runs (6 atoms, 405 k-points): from 9 s (bands at 320 k-points) to 45 s (bands at 1,764 k-points) on 16 vCPUs, summing to 1.9 min.", "BoltzTraP2, band interpolation and Boltzmann transport, 5 runs (6 atoms, 6 bands): from 4 s (56 irreducible k-points) to 25 s (1,764 irreducible k-points) on 4 vCPUs (Intel Xeon), summing to 49 s.", "Together these used 35 vCPU-minutes."]}}